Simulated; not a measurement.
{"material": "amorphous Si₈₀P₂₀ oxide", "family": "silicate glasses and oxynitrides", "design": {"base": "Si", "second": "P", "second_percent": 20, "third": null, "third_percent": 0, "fourth": null, "fourth_percent": 0, "nitrogen": 0}, "nominal_atomic_percent": {"O": 67.74, "P": 6.45, "Si": 25.81}, "method": "One cell of this glass, which learned potentials quenched from the melt and DFT then relaxed. One cell's values scatter about the glass's. Springs kept the hot anions from pairing. So fast a quench leaves more disorder than a real glass has, and the composition may really crystallise or unmix. VASP then calculated the cells in r²SCAN+rVV10 at one k-point, without spin. A cell counts as relaxed if no force is over 0.15 eV/Å. A learned potential proposes how the ions follow a strain or a field, and directions in which it slides are pinned. That can leave one cell's modulus a fifth too high. The moduli are Voigt's averages, an upper bound. Neighbours are counted within 1.32 times the cation's usual distance to its three nearest anions, and their means are over the cations. The mean bond length averages each kind of bond's median. The formation energy is from the elements' crystals and molecules, whose runs had their own cutoff and k-meshes, with no correction. The electrons' responses are plain r²SCAN's. The spectrum is of independent electrons on a finer mesh, with the empty bands raised by HSE06's shift. Tauc's line is fitted where α is 30,000 to 200,000 per cm, and no gap is given where it ends well below the cells' lowest transitions. The index is at 633 nm, from ε∞ in a finite field, with that spectrum's dispersion.", "check_against_measurements": {"summary": "Against measurements on dense films and bulk glasses of oxides and oxynitrides, this method's mean error, and its root-mean-square error in a change, were: density 1% low and 5% (45 cases); Young's modulus 18% low and 21% (29 cases); index 1% high and 3% (34 cases); dielectric constant κ 3% low and 37% (76 cases); Tauc gap 13% low and 23% (31 cases, and 1 with no value). Over amorphous materials of all sorts, they were 1% high and 2% for 50 bond lengths, and 1% high and 13% for 53 coordination numbers. No formation energy or thermal conductivity was compared.", "properties": {"density": {"bar": "met", "least_change_taken_as_resolved": "12%"}, "Young's modulus": {"bar": "missed, with an error in a change of 21% (23% among films), against a bar of 11% and 64% for predicting no change", "least_change_taken_as_resolved": "26%"}, "refractive index": {"bar": "missed, with an error in a change of 4.1% among films, against a bar of 3.5% and 19% for predicting no change", "least_change_taken_as_resolved": "7%"}, "dielectric constant κ": {"bar": "missed, with an error in a change of 37% (45% among films), against a bar of 15% and 90% for predicting no change", "least_change_taken_as_resolved": "45%"}, "Tauc gap": {"bar": "missed, with an error in a change of 23%, against a bar of 9% and 39% for predicting no change", "least_change_taken_as_resolved": "26%"}, "mean bond length": {"bar": "missed, with an error in a change of 2.7% among films, against a bar of 2% and 22% for predicting no change", "least_change_taken_as_resolved": "4%"}, "mean coordination number": {"bar": "missed, with an error in a change of 13% (15% among films), against a bar of 10% and 69% for predicting no change", "least_change_taken_as_resolved": "17%"}}}, "atoms_in_the_cell": {"O": 65, "P": 6, "Si": 25}, "density_g_per_cm3": 2.305, "youngs_modulus_gpa": 56.278, "mean_coordination": 4.032, "mean_bond_length_angstrom": 1.605, "formation_energy_ev_per_atom": -2.803, "static_dielectric_constant": 4.007, "refractive_index": 1.479, "tauc_gap_ev": 7.79, "bulk_modulus_gpa": 24.972, "shear_modulus_gpa": 25.026, "electronic_dielectric_constant": 2.163, "hse06_gap_between_levels_at_gamma_ev": 6.095, "failures": [], "structure_from_the_learned_potential": {"cubic_cell_side_angstrom": 11.258, "positions_angstrom": {"O": [[5.966, 4.988, 8.157], [5.775, 9.536, 8.072], [7.595, 6.592, 1.287], [1.579, 1.452, 5.767], [6.884, 9.333, 5.681], [8.644, 2.827, 5.139], [4.173, 9.096, 6.015], [10.743, 0.428, 0.049], [9.377, 4.917, 0.253], [4.507, 10.45, 10.207], [3.919, 1.063, 4.546], [10.107, 4.335, 6.692], [7.457, 4.148, 9.996], [3.645, 0.741, 0.889], [11.23, 7.508, 4.954], [6.349, 4.781, 2.512], [5.316, 2.805, 5.777], [10.384, 7.119, 0.979], [6.455, 7.069, 3.527], [0.069, 11.205, 7.202], [6.502, 0.528, 5.101], [4.374, 5.214, 6.105], [3.48, 9.322, 1.126], [1.646, 1.54, 8.31], [1.781, 5.965, 5.992], [1.567, 7.548, 1.82], [2.496, 10.83, 6.965], [9.39, 0.363, 9.047], [9.835, 9.36, 10.783], [3.289, 8.965, 8.481], [10.463, 10.047, 2.104], [11.017, 6.75, 7.319], [7.371, 9.356, 10.477], [8.003, 9.493, 1.743], [8.528, 5.806, 8.081], [3.513, 5.423, 10.919], [7.728, 3.039, 1.196], [5.205, 2.916, 0.835], [1.774, 3.879, 9.7], [2.631, 3.215, 0.818], [8.649, 7.231, 10.339], [2.913, 3.308, 4.903], [7.95, 3.34, 7.528], [9.116, 6.381, 5.516], [3.694, 6.256, 8.444], [3.728, 2.178, 9.944], [8.637, 10.542, 4.042], [5.838, 10.617, 1.111], [8.631, 5.643, 3.273], [9.431, 2.521, 10.527], [10.004, 2.022, 7.14], [8.882, 8.887, 8.452], [5.765, 7.235, 6.905], [1.083, 9.657, 0.267], [1.773, 1.65, 3.265], [8.654, 11.101, 6.552], [2.386, 7.634, 10.569], [9.349, 8.071, 3.455], [1.522, 8.431, 6.6], [4.924, 7.787, 10.076], [1.007, 5.246, 0.732], [3.363, 3.254, 7.537], [5.975, 2.266, 3.209], [11.077, 5.911, 3.131], [8.091, 0.401, 0.12]], "P": [[9.123, 3.14, 6.479], [2.553, 1.851, 4.462], [7.236, 6.094, 2.778], [8.709, 8.721, 9.888], [1.432, 0.646, 7.074], [0.826, 7.059, 6.137]], "Si": [[3.635, 6.76, 9.996], [0.402, 6.402, 1.724], [4.719, 9.19, 9.244], [2.181, 4.496, 11.198], [3.828, 2.246, 0.336], [3.987, 3.68, 6.105], [9.001, 6.463, 0.477], [4.325, 10.577, 0.556], [5.695, 8.806, 6.603], [9.884, 6.666, 4.066], [7.679, 10.695, 5.323], [2.146, 8.513, 0.659], [6.32, 3.252, 1.965], [9.748, 0.467, 7.503], [9.665, 5.916, 6.931], [7.313, 10.308, 0.569], [2.655, 2.78, 8.893], [5.512, 1.679, 4.633], [9.4, 0.924, 10.567], [4.926, 5.972, 7.412], [2.871, 9.213, 6.961], [10.859, 10.154, 0.548], [7.488, 4.614, 8.457], [8.47, 3.644, 11.155], [9.134, 9.523, 2.889]]}}, "structure_relaxed_by_dft": {"cubic_cell_side_angstrom": 11.158, "positions_angstrom": {"O": [[5.75, 4.815, 8.105], [5.807, 9.397, 7.959], [7.525, 6.538, 1.24], [1.509, 1.431, 5.697], [6.791, 9.191, 5.511], [8.271, 2.85, 5.101], [4.118, 8.82, 6.019], [10.776, 0.516, 11.08], [9.335, 4.926, 0.214], [4.707, 10.395, 10.182], [3.784, 1.056, 4.422], [9.828, 4.307, 6.58], [7.291, 4.132, 10.002], [3.726, 0.76, 0.926], [0.096, 7.244, 5.062], [6.304, 4.795, 2.542], [5.148, 2.779, 5.711], [10.317, 7.127, 1.012], [6.408, 7.131, 3.456], [11.156, 11.058, 7.091], [6.328, 0.49, 5.027], [4.267, 5.203, 5.974], [3.569, 9.238, 1.151], [1.652, 1.384, 8.219], [1.657, 5.597, 6.275], [1.598, 7.521, 1.851], [2.374, 10.602, 6.726], [9.24, 0.408, 8.924], [9.866, 9.339, 10.618], [3.303, 9.082, 8.513], [10.434, 10.107, 2.044], [10.807, 6.601, 7.425], [7.396, 9.346, 10.319], [8.084, 9.265, 1.646], [8.265, 5.733, 8.034], [3.49, 5.326, 10.711], [7.724, 3.057, 1.261], [5.213, 2.975, 0.769], [1.668, 3.765, 9.617], [2.63, 3.189, 0.82], [8.65, 7.227, 10.212], [2.776, 3.293, 4.773], [7.809, 3.212, 7.572], [8.973, 6.466, 5.515], [3.644, 6.345, 8.29], [3.695, 2.143, 9.828], [8.495, 10.519, 3.899], [5.925, 10.522, 1.221], [8.573, 5.708, 3.261], [9.344, 2.565, 10.384], [9.839, 1.977, 6.915], [8.909, 8.833, 8.304], [5.852, 7.065, 6.831], [1.193, 9.644, 0.275], [1.605, 1.617, 3.183], [8.483, 10.958, 6.449], [2.415, 7.586, 10.503], [9.514, 8.122, 3.526], [1.56, 8.101, 6.799], [4.953, 7.711, 9.993], [1.019, 5.238, 0.717], [3.213, 3.235, 7.43], [5.863, 2.269, 3.155], [11.004, 5.846, 3.129], [8.146, 0.414, 0.196]], "P": [[8.873, 3.095, 6.403], [2.416, 1.833, 4.353], [7.175, 6.116, 2.75], [8.732, 8.702, 9.742], [1.377, 0.557, 6.95], [0.808, 6.78, 6.325]], "Si": [[3.638, 6.718, 9.882], [0.432, 6.373, 1.736], [4.793, 9.144, 9.188], [2.146, 4.436, 11.068], [3.843, 2.25, 0.315], [3.819, 3.677, 5.999], [8.954, 6.466, 0.461], [4.428, 10.502, 0.62], [5.689, 8.63, 6.512], [9.856, 6.641, 4.102], [7.537, 10.585, 5.192], [2.21, 8.47, 0.693], [6.277, 3.275, 1.958], [9.589, 0.439, 7.372], [9.425, 5.88, 6.92], [7.361, 10.205, 0.579], [2.576, 2.697, 8.792], [5.372, 1.67, 4.562], [9.368, 0.973, 10.434], [4.86, 5.897, 7.298], [2.844, 9.033, 6.985], [10.868, 10.162, 0.492], [7.283, 4.504, 8.44], [8.402, 3.656, 11.084], [9.152, 9.486, 2.837]]}}, "run_times": ["melt and quench on the learned potential PET-MAD-S 1.6, 4 runs (96 to 103 atoms): 3,487 to 7,822 s each on 4 vCPUs (AMD EPYC, Intel Xeon).", "r²SCAN+rVV10 relaxation in VASP, 6 runs (96 to 103 atoms): 366 to 611 s each on 16 vCPUs (AMD EPYC, Intel Xeon).", "r²SCAN response to a field in VASP, 4 runs (96 to 99 atoms): 1,470 to 1,872 s each on 16 vCPUs (AMD EPYC).", "r²SCAN response to a field in VASP (again, by damped steps, as the Born charges had missed their sum rule), 2 runs (96 to 99 atoms): 2,274 to 2,673 s each on 16 vCPUs (AMD EPYC).", "r²SCAN+rVV10 force constants in VASP, 4 runs (96 to 99 atoms): 556 to 761 s each on 16 vCPUs (AMD EPYC, Intel Xeon).", "r²SCAN+rVV10 elastic constants in VASP, 6 runs (96 to 103 atoms): 757 to 1,078 s each on 16 vCPUs (AMD EPYC, Intel Xeon).", "HSE06 levels in VASP, 4 runs (96 to 99 atoms): 127 to 220 s each on 16 vCPUs (AMD EPYC, Intel Xeon).", "r²SCAN optical spectrum in VASP, 4 runs (96 to 99 atoms): 426 to 632 s each on 16 vCPUs (AMD EPYC, Intel Xeon).", "melt and quench on the learned potential PET-MAD-S 1.6 (with VASP's single points, to correct its pressure), 2 runs (96 atoms): 4,314 to 6,016 s each on 4 vCPUs (AMD EPYC)."]}